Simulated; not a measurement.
{"formula": "K2Na(O2)4", "space_group": "P-1", "property": "magnetic ground state among collinear orders", "method": {"name": "r²SCAN", "program": "dft", "known_error": "On insulators without a U in our tests, it told rightly whether a magnet has a net moment or is an antiferromagnet in 124 of 135, missed measured ordered moments by 0.4 μB on average, and gave an order to 9 of 22 that really have none. Its competing phases and elements may have used any of our builds. Put on one zero, their energies agreed within 0.13 meV per atom in nine of ten, but about one magnetic run in fifty ended in another state."}, "notes": ["The moments are spins alone, and a site's is that within a sphere whose radius is about 0.4 of its atom's shortest bond.", "A label such as O1 counts that element's sites, in the structure's order.", "Where the moments lie on non-metals, the gap in r²SCAN can be far narrower than a hybrid functional's."], "caution": "Some of these results are doubtful; see the notes after them.", "structure": {"cell": {"a": 4.492, "b": 4.551, "c": 8.851, "alpha": 76.79, "beta": 75.12, "gamma": 89.31}, "sites": [["K", "2i", 0.3656, 0.3864, 0.2768], ["Na", "1a", 0, 0, 0], ["O", "2i", 0.037, 0.535, 0.9203], ["O", "2i", 0.1953, 0.274, 0.6283], ["O", "2i", 0.1766, 0.0132, 0.6008], ["O", "2i", 0.4593, 0.9691, 0.0803]], "relaxed_in": "r²SCAN", "starting_structure": "a calculated one from the Alexandria database"}, "values": {"magnetic_order": "ferromagnetic", "kind_of_order_is_decided_in_this_method": true, "net_moment_μB_per_formula_unit": 5.0, "magnetisation_T": 0.34, "site_moments_μB": {"O1": 0.35, "O2": 0.43, "O3": 0.47, "O4": 0.33}, "list_of_orders": [{"order": "parallel spins", "energy_meV_per_magnetic_atom": 0}, {"order": "spins opposed in none of the O1–O2 pairs at 3.01 Å, none of the O3–O3 pairs at 3.01 Å, all of the O1–O3 pairs at 3.07 Å and half of the O1–O4 pairs at 3.15 Å", "energy_meV_per_magnetic_atom": 4.5}, {"order": "spins opposed in none of the O1–O2 pairs at 3.01 Å, none of the O3–O3 pairs at 3.01 Å, none of the O1–O3 pairs at 3.07 Å and all of the O1–O4 pairs at 3.15 Å", "energy_meV_per_magnetic_atom": 4.9}]}, "ground_state": {"method": "r²SCAN", "program": "dft", "energy_above_hull_meV_per_atom": 0}, "notes_on_the_results": {"notes": ["By their coarse meshes of k-points, the list's energies can be several meV off.", "The crystal's relaxation moved far from the starting structure.", "This is the lowest state found from 31 collinear starts. The list's distances and energies, per O, are from rougher runs with fewer k-points, on the structure relaxed from parallel spins. With the two compared states relaxed and with the full k-points, the best other state lies 3.8 meV per O higher. The list leaves out further states, from +4.9 up."]}}